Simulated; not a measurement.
{"material": "amorphous Al₂₉Ti₂₇Zr₂₅La₁₉ oxide", "nominal_atomic_percent": {"Al": 10.51, "La": 6.88, "O": 63.77, "Ti": 9.78, "Zr": 9.06}, "how_its_cells_were_made": "The learned potential PET-MAD-S 1.6 cooled 6 melts of about 100 atoms (starting temperature 3800 to 4400 K) at 83 to 96 K/ps, with its pressure corrected to DFT's, to 45% of their starting temperature, and then to 300 K in a few ps. VASP, in r²SCAN+rVV10 without spin, then relaxed each glass's atoms and volume at 0 K. Springs kept the hot anions from pairing. So fast a quench leaves more disorder than a real glass has, and the composition may really crystallise or unmix.", "cells": 6, "density": {"method": "The volume that VASP's r²SCAN+rVV10 gave after the learned potential's quench.", "known_error": "It was 4% from the measured density (root mean square) in 45 oxide glasses and dense films.", "g_per_cm3": 4.75}, "thermal_conductivity": {"method": "Calculated by the harmonic theory of Allen and Feldman, in r²SCAN+rVV10 without spin, by our plane-wave PAW DFT code. That relaxed each cell's atoms again at its volume, to 0.003 eV/Å, and found its force constants by perturbation theory, at 500 eV and Γ. They were interpolated to 4×4×4 wavevectors, with the long-ranged forces of the Born charges. A mode's diffusivity sums its couplings to the others by the heat flux, and we gave that sum's delta function a Gaussian's standard deviation of 1.2 to 1.3 meV, which is four spacings of the lower half of the modes. The modes have Bose–Einstein statistics, and the structure is frozen at every temperature. Anharmonicity, the long free paths of sound waves, any electrons' heat and a film's interfaces are left out.", "known_error": "It usually reads low, and it failed its check on films. For about 55 bulk oxide glasses at room temperature, it gave a median 0.8 of the measured value, and 0.65 to 1.1 for eight in ten. About a quarter of those were measured as diffusivities, which we multiplied by our own heat capacities. For 19 oxide and nitride films the median was 0.8 too, but that range was 0.5 to 1.6, and it predicted the changes between one laboratory's films no better than assuming none. In–Zn and In–Ga–Zn oxides read 0.45 to 0.75, and no oxide of Hf or Zr could be checked. Other temperatures are nearly unchecked, and the cold values can be much lower still, as Si₃N₄'s was at 100 K.", "numerical_tests": "In tests on three to fourteen oxide cells each, other k-points, a higher cutoff or HSE06 moved the value at 300 K by under 2%. Twice the atoms moved Al₂O₃'s by 2%, and SiO₂'s by −1 ± 8%. VASP's force constants, with our own sum, agreed within 3% in two cells.", "cautions": ["Some of these results are doubtful; see the notes after them."], "at_300_k_w_per_m_k": 0.951, "its_standard_error_over_the_cells": 0.02, "by_cell_at_300_k_w_per_m_k": {"1": 0.89, "2": 0.982, "3": 0.936, "4": 0.982, "5": 0.927, "6": 0.991}, "thermal_diffusivity_at_300_k_mm2_per_s": 0.39, "by_temperature_w_per_m_k": {"100 K": 0.433, "150 K": 0.626, "200 K": 0.77, "250 K": 0.875, "300 K": 0.951, "400 K": 1.05, "500 K": 1.1, "600 K": 1.13}, "notes_on_the_results": {"cautions": ["In cell 6, some interpolated modes away from Γ are imaginary, and are left out."]}}, "minimum_thermal_conductivity": {"method": "Cahill and Pohl's formula, for comparison, with the speeds of sound from Voigt's averages of VASP's r²SCAN+rVV10 elastic constants. For those a learned potential proposed how the ions follow a strain.", "known_error": "For about 75 oxides and nitrides, the value at 300 K was a median 1.0 times the measured one, and 0.7 to 1.6 for eight in ten. Such cells' Young's moduli average about a fifth under the measured ones, so the speeds are probably a tenth low.", "longitudinal_and_transverse_speeds_km_per_s": [5.91, 3.11], "at_300_k_w_per_m_k": 1.1, "at_high_temperature_w_per_m_k": 1.3}, "thermodynamics": {"method": "Our harmonic sums over the same r²SCAN+rVV10 modes of our DFT code, at constant volume.", "known_error": "They weren't checked against measurements. They leave out anharmonicity, expansion, the glass transition and the configurational entropy.", "heat_capacity_j_per_g_k": {"100 K": 0.193, "150 K": 0.305, "200 K": 0.395, "250 K": 0.463, "300 K": 0.513, "400 K": 0.579, "500 K": 0.617, "600 K": 0.641}, "vibrational_entropy_at_300_k_j_per_k_and_mole_of_atoms": 18.0, "zero_point_energy_mev_per_atom": 73.4}, "vibrations": {"method": "Our sums over the same harmonic r²SCAN+rVV10 modes and Allen–Feldman diffusivities of our DFT code, with the cells pooled. A participation ratio is 1 where all atoms share a mode's energy equally.", "known_error": "They weren't checked against measurements. In four cells of various glasses, VASP's wavenumbers agreed within about 5 cm⁻¹ (root mean square). So small a cell describes the lowest band poorly, and overstates a localised mode's participation ratio.", "columns": ["per cent of the modes", "their mean diffusivity in mm²/s", "per cent of the conductivity at 300 K", "their mean participation ratio at Γ", "per cent of the infrared intensity at Γ, by the Born charges of every cell"], "by_wavenumber_per_cm": {"0 to 50": [1.3, 1.061, 4.8, 0.15, 0.1], "50 to 100": [5.7, 0.581, 11.4, 0.18, 1.2], "100 to 150": [7.7, 0.469, 12.3, 0.27, 2.3], "150 to 200": [8.0, 0.425, 11.2, 0.4, 4.0], "200 to 250": [8.5, 0.398, 10.8, 0.44, 5.4], "250 to 300": [8.3, 0.366, 9.3, 0.45, 6.5], "300 to 350": [8.1, 0.351, 8.2, 0.47, 10.0], "350 to 400": [7.6, 0.342, 7.0, 0.42, 8.7], "400 to 450": [7.2, 0.33, 5.9, 0.41, 11.2], "450 to 500": [6.6, 0.314, 4.8, 0.38, 10.6], "500 to 550": [6.1, 0.291, 3.8, 0.34, 8.4], "550 to 600": [4.9, 0.313, 3.0, 0.34, 8.1], "600 to 650": [4.3, 0.311, 2.3, 0.32, 5.0], "650 to 700": [3.8, 0.286, 1.7, 0.29, 5.6], "700 to 750": [3.5, 0.274, 1.4, 0.24, 4.4], "750 to 800": [3.3, 0.275, 1.1, 0.22, 3.6], "800 to 850": [2.8, 0.217, 0.7, 0.16, 2.3], "850 to 900": [1.6, 0.182, 0.3, 0.08, 1.8], "900 to 950": [0.6, 0.108, 0.1, 0.05, 0.6], "950 to 1000": [0.1, 0.012, 0.0, 0.02, 0.1]}}, "dielectric_response": {"method": "Perturbation theory in r²SCAN+rVV10 by our DFT code, on a shifted 2×2×2 mesh, with the ions' part from the harmonic modes at Γ. One soft mode can dominate that part in a cell, so these are medians over every cell.", "known_error": "These weren't themselves checked against measurements. In 356 oxide cells both constants were a median 2% above those of a method in VASP, whose static constant erred by about 25% against measured oxides. That one was 1.6 to 1.8 times too high for five of nine films with much La or Zr, and only 0.4 to 0.6 of the four highest measured constants, those of Nb₂O₅, SrTa₂O₆, LaLuO₃ and a bismuth borate.", "electronic_dielectric_constant": 4.26, "static_dielectric_constant": 21.2, "mean_born_charges_e": {"Al": 2.97, "La": 4.27, "O": -2.37, "Ti": 4.55, "Zr": 5.09}}, "run_times": ["r²SCAN+rVV10 relaxation, perturbation theory with a field and Allen–Feldman sums in our DFT code, 6 runs (97 to 102 atoms): 464 to 594 s each on 16 vCPUs (AMD EPYC)."]}